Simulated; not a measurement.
{"formula": "BaAg2Ta2O7", "space_group": "I4/mmm", "property": "lattice thermal conductivity", "of": {"temperature_K": 300}, "method": {"name": "the phonons' Boltzmann equation with three-phonon, four-phonon and isotope scattering, and wave-like tunnelling between branches, on forces from r²SCAN", "program": "The DFT code, phono3py 4.13 and FourPhonon 1.3, with our own scripts for the force constants", "known_error": "In our tests near 300 K, some in PBEsol, crystals that were too anharmonic for this method or had imaginary modes came out at 0.3 to 4 times the measured value."}, "notes": ["The crystal is taken as perfectly ordered, and any mixing of its elements on one kind of site, as in a solid solution, would usually lower the conductivity, and greatly if their masses differ widely.", "Wavevectors q are in the reciprocal axes of the conventional cell.", "The values leave out spin–orbit coupling.", "The remaining notes are on the crystal's structure and ground state.", "r²SCAN puts Cu's and Ag's filled d levels too high, so such a compound's gap is typically 0.8 to 1.5 eV too narrow, and can close."], "caution": "Some of these results are doubtful; see the notes after them.", "values": {"conductivity_W_per_m_K": null}, "structure": {"cell": {"a": 3.998, "c": 21.282}, "sites": [["Ag", "4d", 0, 0.5, 0.25], ["Ba", "2a", 0, 0, 0], ["Ta", "4e", 0, 0, 0.3997], ["O", "2b", 0, 0, 0.5], ["O", "4e", 0, 0, 0.3109], ["O", "8g", 0, 0.5, 0.0928]], "relaxed_in": "r²SCAN", "starting_structure": "a calculated one from the Alexandria database"}, "ground_state": {"method": "r²SCAN", "program": "dft", "energy_above_hull_meV_per_atom": 71, "magnetic_order": "none"}, "notes_on_the_results": {"notes": ["The conductivity isn't settled, since at 300 K the calculated widths of its phonons are on average 14.9% of their frequencies, and we trust this perturbation theory only up to 8%. The fitted force constants give no imaginary phonon.", "The solution itself came to 1.85 W/(m K), as a mean over directions. That and the figures below may be far off, and count as no values. In our tests, crystals that were too anharmonic mostly came out at 0.4 to 0.9 times their measured conductivities, but CuI at 4 times. The force constants were fitted to the forces in 76 randomly displaced supercells, with Born charges found by perturbation theory with r²SCAN.", "By direction, the solution came to 2.41 W/(m K) in the plane of a and b, and 0.75 along c.", "The heat capacity is 2.42 MJ/(m³ K). In displacements as large as classical thermal motion's, the cubic forces are 16% of the harmonic ones. The strongest bonds set that figure, which says little of a loosely held atom. Over all the modes, most of which carry little heat, the phonons' widths are on average 14.9% of their frequencies. Four-phonon collisions make 23% of the scattering of those that carry the heat.", "Half of the heat is carried by phonons below 145 cm⁻¹, and nine tenths below 419, in a spectrum that reaches 868. Half is carried by free paths of over 1.6 nm, in modes that hold 8.1% of the heat capacity. Half is carried by phonons that are faster than 2.8 km/s, and half by those that live longer than 0.62 ps. These medians follow whichever modes still carry the heat, so more scattering can raise them. Those figures are of the mean over directions. In the worst one, half of the heat is carried by modes that hold 2.4% of the heat capacity, and the carriers' velocities have a median component that way of 1.5 km/s, and their lifetimes a median of 0.39 ps. In the best, those are 4.4%, 2.4 km/s and 0.62 ps.", "By frequency, in steps of 100 cm⁻¹ from zero, the shares of the heat are 29, 35, 11, 13, 6 and 3%, with 4% above 600. By branch, counted from the lowest at each wavevector, the first 6 carry 1, 3, 3, 4, 4 and 3%, and the other 30 together 82%.", "These are the 8 modes with the largest shares of the heat on this mesh of 726 wavevectors, each with its number of equivalent wavevectors, its frequency, speed and lifetime, and their joint share: branch 10 at q = (5/11, 2/11, 1/3), ×16, 144 cm⁻¹, 6.1 km/s, 1.0 ps, 1.7%; branch 10 at q = (4/11, 2/11, 1/3), ×16, 145 cm⁻¹, 5.6 km/s, 1.2 ps, 1.7%; branch 10 at q = (5/11, 2/11, 2/3), ×16, 144 cm⁻¹, 6.0 km/s, 1.0 ps, 1.7%; branch 10 at q = (4/11, 2/11, 2/3), ×16, 145 cm⁻¹, 5.4 km/s, 0.87 ps, 1.2%; branch 7 at q = (5/11, 1/11, 2/3), ×16, 96 cm⁻¹, 5.0 km/s, 0.99 ps, 1.2%; branch 10 at q = (4/11, 2/11, 0), ×8, 146 cm⁻¹, 5.7 km/s, 1.3 ps, 1.0%; branch 24 at q = (1/11, 1/11, 2/3), ×8, 296 cm⁻¹, 9.8 km/s, 0.51 ps, 1.0%; branch 10 at q = (3/11, 2/11, 1/3), ×16, 144 cm⁻¹, 4.7 km/s, 0.90 ps, 0.9%. The modes nearest Γ also stand for the longer waves that the mesh misses, so their shares, and those of the lowest frequencies, depend on the mesh. The four-phonon rates are sampled at random, so the lifetime and share of a mode that is scattered mostly that way can be far off.", "It would be 30% higher without four-phonon scattering, the same with one isotope of each element, and 1% lower by relaxation times, which treat every collision as resisting the flow. Tunnelling between modes gives 31% of it, or 0.58 W/(m K), which is left out of the shares of the heat above. In grains of 100 nm, whose walls scatter every phonon, it is 1.82 W/(m K), or 98% as much. That includes 0.58 W/(m K) of tunnelling, which was calculated again with the walls' scattering added to the modes' widths. Of the heat in those grains, tunnelling aside, half is carried below 145 cm⁻¹ and nine tenths below 424, and the lowest three branches carry 7%. With tunnelling, the conductivity within such a grain is 2.36 W/(m K) along a, 2.36 along b and 0.74 along c. Tunnelling isn't calculated again for the mean values without four-phonon scattering and with one isotope of each element, but is held at 0.58 W/(m K).", "By the fitted force constants, the lowest optical mode at Γ is 25 cm⁻¹, moving the atoms mostly along c, with 100% of its kinetic energy on Ag; and the lowest mode of the waves that double the cell, at q = (1/2, 1/2, 0), is 23 cm⁻¹, moving the atoms mostly perpendicular to c, with 100% of its kinetic energy on Ag. Under 40 cm⁻¹ the fit can be off by tens of cm⁻¹, and can hide a weak instability. A mode can be low because its atoms are heavy, so these shares needn't show which atom is held most loosely.", "At 300 K its phonons are strongly damped. Heat then also shifts their frequencies, which is left out, and can change the value by a third or more.", "A separate calculation of its harmonic spectrum, by frozen waves, found no imaginary mode at its own wavevectors."]}, "run_times": {"this_property": ["Drawing of randomly displaced supercells: 1 s on 4 vCPUs (AMD EPYC).", "r²SCAN single point, 60 runs: from 9 s (36 atoms, 16 k-points) to 45 s (60 atoms, 3×3×3 k-mesh) on 16 vCPUs, summing to 15 min.", "r²SCAN single point, 20 runs: from 25 s (36 atoms, 12 k-points) to 52 s (48 atoms, 2×2×2 k-mesh) on 4 vCPUs (Intel Xeon), summing to 14 min.", "r²SCAN DFPT permittivity and Born charges with their ground state (12 atoms, 100 k-points, further k-points of its own for the field's response): 20 s on 16 vCPUs (Intel Xeon).", "phono3py and FourPhonon, phonon Boltzmann transport with three-phonon scattering and randomly sampled four-phonon processes, after a fit of force constants to given forces (12 atoms, 726 three-phonon q-points): 3.5 min on 16 vCPUs (AMD EPYC).", "Together these used 6.0 vCPU-hours."]}}